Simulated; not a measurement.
{"formula": "BiFeO3", "space_group": "P4mm", "property": "electric field gradients and quadrupole couplings", "method": {"name": "r²SCAN+U (U = 2.5 eV on Fe)", "program": "dft", "known_error": "In our tests on 74 crystals, none a known magnet or with a U, 83 quadrupole couplings lay typically 10% from the measured ones, but small ones can be far off, and in four salts with nearly degenerate d orbitals Fe's Mössbauer splittings were mostly 1.6 to 3 times too large."}, "notes": ["The gradients are for atoms at rest. Vzz is the tensor's principal value of largest size. A coupling is the size of eQVzz/h, for the isotope's tabulated quadrupole moment Q (Stone, IAEA, INDC(NDS)-0833, 2021, and for Bi arXiv:2503.19488). A site's number counts its element's sites in the structure's order. The gradients are calculated with harder PAW data than usual, which can change the gradients at elements other than Bi by about a tenth.", "Spin–orbit coupling is left out, which can move the gradients at and beside Bi. In our tests it moved some heavy elements' by next to nothing, and Bi's in Bi₂Se₃ by over half.", "The gradients are those of the magnetic state, whose order, uneven filling of the orbitals or slight distortion can give a site a gradient or an asymmetry that the structure's symmetry forbids. Where it makes a site's atoms differ, the largest is given. An NQR line leaves out the hyperfine field of that order, which would split it.", "The remaining notes are on the crystal's structure and ground state.", "In our tests on oxides, the gap in r²SCAN with a U missed measured ones by 0.5 eV on average, and was about as often too wide as too narrow.", "With spin–orbit coupling a gap in r²SCAN+U is usually too narrow, so it needn't be nearer the real one than the gap without.", "r²SCAN+U can choose the wrong magnetic order, or give one to a crystal that really has none."], "structure": {"cell": {"a": 3.721, "c": 4.788}, "sites": [["Bi", "1a", 0, 0, 0], ["Fe", "1b", 0.5, 0.5, 0.4299], ["O", "1b", 0.5, 0.5, 0.8123], ["O", "2c", 0.5, 0, 0.2826]], "relaxed_in": "r²SCAN+U (U = 2.5 eV on Fe)", "starting_structure": "a calculated one from the Open Quantum Materials Database"}, "values": {"sites": {"Bi": {"Vzz_1e21_V_per_m2": -23.3, "asymmetry": 0.0, "Vzz_axis": "along c", "isotope": "209Bi", "quadrupole_coupling_size_MHz": 238, "highest_NQR_line_MHz": 39.6}, "Fe": {"Vzz_1e21_V_per_m2": -4.23, "asymmetry": 0.0}, "O1": {"Vzz_1e21_V_per_m2": -0.41, "asymmetry": 0.0, "isotope": "17O", "quadrupole_coupling_size_MHz": 0.254, "highest_NQR_line_MHz": 0.076}, "O2": {"Vzz_1e21_V_per_m2": 0.33, "asymmetry": 0.3, "isotope": "17O", "quadrupole_coupling_size_MHz": 0.201, "highest_NQR_line_MHz": 0.059}}}, "ground_state": {"method": "r²SCAN+U", "program": "dft", "energy_above_hull_meV_per_atom": 19, "magnetic_order": "antiferromagnetic"}, "notes_on_the_results": {"notes": ["By Löwdin's projections, Bi's p orbital along the axis of Vzz holds 0.61 electrons, and the two across it 0.53 each on average. These counts move charge from anions to cations, so they compare only between sites with like neighbours, and to about 0.03 electron. So small an imbalance says little about the gradient.", "The remaining notes are on the crystal's structure and ground state.", "Another structure of this formula, a measured one (COD 2102909) in space group R3c, lies 15 meV per atom below the crystal."]}, "run_times": {"this_property": ["r²SCAN+U single point with electric field gradients (10 atoms, 288 k-points, spin-polarised, 800 eV cutoff): 41 s on 4 vCPUs (AMD EPYC).", "r²SCAN+U single point (10 atoms, 288 k-points, spin-polarised): 24 s on 4 vCPUs (AMD EPYC).", "Together these used 4.3 vCPU-minutes."]}}